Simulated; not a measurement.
{"formula": "Sr3Mg2P4", "space_group": "C2/m", "property": "refractive index and optical absorption", "method": {"name": "r²SCAN by independent particles, moved to HSE06's gap, without excitons, local fields, phonons or spin–orbit coupling", "program": "dft"}, "notes": ["Coordinates of k are in the reciprocal axes of the conventional cell."], "caution": "Some of these results are doubtful; see the notes after them.", "structure": {"cell": {"a": 16.018, "b": 4.337, "c": 6.852, "beta": 111.89}, "sites": [["Sr", "2a", 0, 0, 0], ["Sr", "4i", 0.1397, 0, 0.5598], ["Mg", "4i", 0.3249, 0, 0.0229], ["P", "4i", 0.207, 0, 0.1927], ["P", "4i", 0.4893, 0, 0.3266]], "relaxed_in": "r²SCAN", "starting_structure": "a calculated one from the Alexandria database"}, "values": {"refractive_index_at_589_nm": null, "onset_of_direct_absorption_at_1_per_μm_eV": null}, "ground_state": {"method": "r²SCAN", "program": "dft", "energy_above_hull_meV_per_atom": 47, "magnetic_order": "none"}, "notes_on_the_results": {"notes": ["The unshifted direct gap is under 0.15 eV. The dipoles grow as one over that gap, and a shift doesn't shrink them, so the absorption near the edge can be far too high. So none of the figures in these notes is given as a value.", "Optical spectrum by independent particles, in the DFT code with r²SCAN, without excitons, local fields, phonons or spin–orbit coupling. Every transition is moved up by 0.39 eV, which makes the least direct gap 0.51 eV, as in HSE06. The band gap in HSE06 is 0.46 eV, and without phonons nothing is absorbed between the two.", "The transition across r²SCAN's least direct gap, at the zone-boundary point k = (1, 0, −0.5), is forbidden or nearly so: its Kane energy 2|p|²/m is under 0.01 eV. The first one at that point whose mean Kane energy is 1 eV or more lies 2.34 eV higher.", "Averaged over polarisations, absorption reaches 1 per μm (10⁴ cm⁻¹) at 1.18 eV, which is 0.71 eV above the band gap of 0.46 eV, and 10 per μm at 2.73 eV. At 589 nm (2.10 eV) it is 2.0 per μm. Direct absorption that is under 1 per μm, but can still matter in a thick piece, begins at the least direct gap of 0.51 eV.", "Some polarisation reaches 1 per μm at 0.63 eV, but from 0.81 to 1.13 eV none does, and only at 2.20 eV do they all. So no spread is given. The first polarisation lies along b and the last at 8° from a, 90° apart. In between, the strongest absorption falls back to 0.82 per μm, at 1.02 eV.", "Up to 8 eV, the mean ε₂, smoothed by 0.1 eV, has a peak of 13 at 5.1 eV.", "With the ions held, the mean permittivity is 7.60 in the static limit, for a long-wave index of 2.76 and a birefringence of 0.191. At 589 nm the mean refractive index is 3.06 (2.90 along b, 2.95 at 10° from a and 3.33 nearly perpendicular to the ab plane), with a birefringence of 0.436. That photon's energy lies above the direct gap, so the index there is the real part of a complex one, and can change fast with the wavelength. The mean index rises by 0.3146 from 656 to 486 nm, for an Abbe number of 6.6, which doesn't count, since the crystal absorbs at or near those wavelengths.", "Sunlight (AM1.5G) offers 66.8 mA/cm² above the band gap of 0.46 eV, of which a film 500 nm thick on a mirror, with no reflection at its front, absorbs 38.7. With only the radiative loss of a perfect absorber with that gap, the film's efficiency would be 7.0%.", "The shift exceeds the gap that it corrects, so the strength of the absorption near the edge is uncertain. Local fields, which are strong in a molecule or a molecular ion, would lower the index most along its bonds, and can halve the birefringence.", "The remaining notes are on the crystal's structure and ground state.", "In r²SCAN, a gap as narrow as this crystal's is often half the real one, or less."], "on_the_method": {"known_error": "Our tests don't cover a spectrum that fails its checks."}}, "run_times": {"this_property": ["HSE06 single point with band energies, 2 runs (9 atoms, 72 k-points): 18 s (bands at 2 k-points) and 20 s (bands at 5 k-points) on 16 vCPUs (AMD EPYC).", "r²SCAN single point with independent-particle optics (9 atoms, 160 k-points, 80-point k-mesh for the optics, 91 bands, k·p interpolation between the k-points): 52 s on 4 vCPUs (AMD EPYC).", "r²SCAN single point with independent-particle optics (9 atoms, 160 k-points, 1 k-point for the optics, 27 empty bands): 20 s on 4 vCPUs (AMD EPYC).", "Together these used 15 vCPU-minutes."]}}